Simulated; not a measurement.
{"material": "amorphous Si₆₈P₂₀K₁₂ oxide", "nominal_atomic_percent": {"K": 4.11, "O": 65.75, "P": 6.85, "Si": 23.29}, "how_its_cells_were_made": "The learned potential PET-MAD-S 1.6 cooled 6 melts of about 100 atoms (starting temperature 3800 to 4500 K) at 83 to 98 K/ps, with its pressure corrected to DFT's, to 45% of their starting temperature, and then to 300 K in a few ps. VASP, in r²SCAN+rVV10 without spin, then relaxed each glass's atoms and volume at 0 K. Springs kept the hot anions from pairing. So fast a quench leaves more disorder than a real glass has, and the composition may really crystallise or unmix.", "cell": "Number 3 of 6. One cell's values scatter about the glass's.", "atoms_in_the_cell": {"K": 5, "O": 66, "P": 7, "Si": 23}, "structure": {"method": "A learned potential's quench, last relaxed in r²SCAN+rVV10 by our DFT code.", "cubic_cell_side_angstrom": 11.559, "positions_angstrom": {"K": [[5.32, 3.96, 11.43], [1.21, 7.95, 5.08], [0.93, 8.75, 8.73], [10.47, 2.45, 10.99], [0.54, 4.0, 5.97]], "O": [[6.81, 1.64, 4.24], [9.32, 9.99, 6.69], [11.31, 6.76, 11.03], [7.8, 3.46, 0.08], [7.48, 9.77, 9.73], [11.34, 6.57, 6.75], [1.29, 4.4, 10.87], [9.88, 7.35, 8.88], [0.39, 10.79, 4.5], [4.23, 1.62, 4.24], [5.74, 10.45, 7.89], [9.13, 5.2, 7.51], [8.53, 3.0, 8.84], [10.13, 6.76, 1.83], [4.9, 10.62, 1.62], [3.16, 4.5, 1.07], [1.11, 2.96, 1.24], [8.63, 10.46, 0.47], [11.21, 1.42, 3.11], [2.71, 5.31, 6.52], [8.79, 7.58, 6.57], [8.78, 0.9, 7.33], [7.92, 5.6, 1.45], [11.33, 0.25, 6.82], [0.85, 5.43, 1.51], [8.68, 0.58, 9.96], [1.83, 0.37, 10.29], [8.77, 7.26, 11.35], [5.65, 10.91, 4.75], [9.58, 0.33, 4.87], [3.03, 7.31, 8.16], [2.01, 10.25, 0.53], [0.58, 0.7, 0.88], [5.33, 1.16, 6.52], [5.09, 6.55, 10.29], [2.08, 0.88, 5.57], [9.97, 8.69, 4.6], [10.13, 10.65, 2.58], [3.21, 8.74, 2.28], [4.85, 5.63, 7.8], [7.48, 10.47, 2.94], [2.85, 4.99, 9.07], [2.91, 7.9, 11.33], [9.51, 5.07, 10.07], [4.02, 0.68, 8.83], [5.28, 8.11, 0.83], [0.87, 3.35, 8.65], [5.85, 1.55, 1.78], [0.84, 8.03, 1.49], [8.41, 1.04, 2.05], [9.88, 3.98, 1.48], [4.08, 1.02, 11.52], [6.37, 7.81, 8.37], [4.87, 9.17, 10.02], [1.73, 9.96, 6.66], [7.95, 8.04, 2.07], [7.03, 5.26, 9.12], [5.57, 8.73, 3.42], [2.96, 2.76, 10.03], [7.6, 3.46, 2.56], [7.51, 9.1, 5.23], [6.53, 1.31, 8.73], [11.43, 10.47, 10.75], [6.43, 0.04, 11.25], [1.77, 2.73, 3.64], [2.26, 0.6, 2.78]], "P": [[1.94, 3.84, 9.53], [1.73, 4.31, 0.87], [0.96, 11.2, 11.41], [8.41, 4.04, 1.31], [8.64, 6.99, 1.35], [3.27, 5.92, 7.73], [8.99, 8.82, 5.67]], "Si": [[6.6, 9.78, 4.08], [8.67, 10.98, 2.0], [3.25, 1.14, 10.15], [2.21, 8.72, 1.02], [5.31, 0.38, 0.8], [5.86, 6.35, 8.86], [5.51, 0.94, 4.93], [9.92, 6.64, 7.35], [4.51, 7.91, 10.97], [5.38, 0.48, 7.96], [9.79, 11.56, 6.44], [2.64, 1.45, 4.15], [11.55, 6.74, 1.07], [1.09, 11.18, 5.97], [7.83, 10.98, 10.75], [9.87, 6.63, 10.3], [8.5, 4.6, 8.87], [1.08, 1.7, 2.35], [8.14, 1.45, 8.69], [7.18, 1.89, 2.68], [6.12, 9.3, 8.97], [4.8, 9.06, 2.05], [10.75, 0.01, 3.76]]}}, "density": {"method": "The volume that VASP's r²SCAN+rVV10 gave after the learned potential's quench.", "known_error": "It was 4% from the measured density (root mean square) in 45 oxide glasses and dense films.", "g_per_cm3": 2.27}, "thermal_conductivity": {"method": "Calculated by the harmonic theory of Allen and Feldman, in r²SCAN+rVV10 without spin, by our plane-wave PAW DFT code. That relaxed the cell's atoms again at its volume, to 0.003 eV/Å, and found its force constants by perturbation theory, at 500 eV and Γ. They were interpolated to 4×4×4 wavevectors, with the long-ranged forces of the Born charges. A mode's diffusivity sums its couplings to the others by the heat flux, and we gave that sum's delta function a Gaussian's standard deviation of 1.4 meV, which is four spacings of the lower half of the modes. The modes have Bose–Einstein statistics, and the structure is frozen at every temperature. Anharmonicity, the long free paths of sound waves, any electrons' heat and a film's interfaces are left out.", "known_error": "It usually reads low, and it failed its check on films. For about 55 bulk oxide glasses at room temperature, it gave a median 0.8 of the measured value, and 0.65 to 1.1 for eight in ten. About a quarter of those were measured as diffusivities, which we multiplied by our own heat capacities. For 19 oxide and nitride films the median was 0.8 too, but that range was 0.5 to 1.6, and it predicted the changes between one laboratory's films no better than assuming none. In–Zn and In–Ga–Zn oxides read 0.45 to 0.75, and no oxide of Hf or Zr could be checked. Other temperatures are nearly unchecked, and the cold values can be much lower still, as Si₃N₄'s was at 100 K.", "cautions": ["Some of these results are doubtful; see the notes after them."], "at_300_k_w_per_m_k": 0.607, "along_x_y_and_z_at_300_k_w_per_m_k": [0.622, 0.637, 0.562], "by_temperature_w_per_m_k": {"100 K": 0.315, "150 K": 0.425, "200 K": 0.503, "250 K": 0.562, "300 K": 0.607, "400 K": 0.671, "500 K": 0.713, "600 K": 0.741}, "notes_on_the_results": {"cautions": ["In this cell, some interpolated modes away from Γ are imaginary, and are left out."]}}, "dielectric_response": {"method": "Perturbation theory in r²SCAN+rVV10 by our DFT code, on a shifted 2×2×2 mesh, with the ions' part from the harmonic modes at Γ. One soft mode can dominate that part in a cell.", "known_error": "These weren't themselves checked against measurements. In 356 oxide cells both constants were a median 2% above those of a method in VASP, whose static constant erred by about 25% against measured oxides. That one was 1.6 to 1.8 times too high for five of nine films with much La or Zr, and only 0.4 to 0.6 of the four highest measured constants, those of Nb₂O₅, SrTa₂O₆, LaLuO₃ and a bismuth borate.", "electronic_dielectric_constant": 2.15, "static_dielectric_constant": 5.06, "mean_born_charges_e": {"K": 1.18, "O": -1.54, "P": 3.32, "Si": 3.15}}, "run_times": ["r²SCAN+rVV10 relaxation, perturbation theory with a field and Allen–Feldman sums in our DFT code (101 atoms): 507 s on 16 vCPUs (AMD EPYC)."]}